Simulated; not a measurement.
{"step": "SiFI3* → SiFI2* + I*", "face": "MnP-type RhSi(011)", "about": "Part of a network of reactions for the thermal atomic layer deposition of RhSi on itself. The slab was cut from the crystal at rev-vdW-DF2's lattice (a = 5.570, b = 3.107, c = 6.393 Å), and is 7.0 Å thick, with its lowest 50% of atoms held and Si outermost. In rev-vdW-DF2 it had the lowest surface energy of 38 endings of 9 low-index faces that aren't polar, each in its smallest cell, at chemical potentials midway between those of the film's equilibria with its two neighbouring solids. In rev-vdW-DF2's tests of this slab with Cl, CO and an adatom, a finer k-mesh than the energies' moved an energy of adsorption by up to 0.02 eV (1.2%), and more held layers by 0.05 eV (3.8%), where the percentages are of those energies' mean size. The film is taken to be this form of the crystal, though it may grow in another, or be amorphous.", "method": "Plane-wave PAW DFT in our DFT code. rev-vdW-DF2 made the structures and vibrations, from starts that learned potentials proposed, and r²SCAN+rVV10, optB88-vdW and RPBE are single points on those structures. optB88-vdW is close kin to rev-vdW-DF2, so their agreement shows little, and RPBE has no dispersion, so it binds large fragments too weakly. A star marks what is adsorbed. Each fragment is alone in its cell on a clean face, where a film that grows is crowded and rough. Energies are electronic, with no zero-point energy unless they say so. The slab is Rh48Si48, with its lowest 48 atoms held, in a cell of 1.58 nm² by 25 Å, with a dipole correction. Its k-mesh is 2×2 shifted for structures and 2×2 shifted for energies, which are extrapolated from a Gaussian smearing of 0.2 eV. Each energy had a search for lower electronic states. rev-vdW-DF2's also tested for a magnet, and the other methods have spin only where it found one. Wavenumbers are with the slab held still, so by the reduced mass the stretch of a bond to one of its atoms is too low, by up to about half where that atom is much the lighter. Reactants and products are each at their lowest found, and apart, from runs that aren't among those timed here. For a metal complex that any cycle doses, a whole silane, H2, O2, O3 and N2O, that is only among the forms in which it lands from the gas. Free molecules and solids were relaxed in rev-vdW-DF2 too, in cells and meshes of their own, and each method has one cutoff for them and the slab. Atoms count as bonded within 1.22 times the sum of their covalent radii plus 0.1 Å, and hollows of different stacking aren't told apart.", "search": "The learned potential PET-MAD began 18 scans and 40 guesses with the bonds half made, and refined the lowest, which it also tried at 24 other places. Another learned potential climbed from 32 copies of the lowest tops. DFT tried 2 of the lowest paths, and a lower one may exist. Moves between sites and conformers are taken to be faster than the step. One calculator jumped between all these structures, which is the likely cause of any warning on its trajectory's energy.", "known_errors": ["Against 15 barriers of small molecules on Ru, Rh, Ir and NiAl, derived from measurements (three are those of functionals that match molecular beams, one of them RPBE), the mean absolute error was 0.41 eV (46% of the mean size) in rev-vdW-DF2, 0.50 (55%) in r²SCAN+rVV10, 0.35 (39%) in optB88-vdW and 0.16 (18%) in RPBE. On average rev-vdW-DF2 put the 7 from the gas 0.56 eV (77%) too low, the 5 splittings on the surface 0.29 eV (31%) too low and the 3 recombinations 0.28 eV (22%) too high. In rev-vdW-DF2, 29 differences between them of over 0.2 eV (0.87 on average) were 58% off, and 86% had the right sign. So rev-vdW-DF2 missed our pass mark (0.2 eV and 25%, with differences under 50% off and 85% right in sign). RPBE met it. Trends between faces are barely tested. No measured case had a halogen, a precursor or a large ligand, or was on Mo or a silicide.", "A random 162 steps were searched again on PET-MAD alone, about three times as hard and from another seed. In rev-vdW-DF2 its top was over 0.1 eV lower (about 14% of a typical barrier) in 24, and that much higher in 11. Only 10 of the lower ones were converged saddles that lead to the products, and those were at most 0.5 eV lower.", "As a test of the program alone, VASP made r²SCAN+rVV10 single points on the same structures for 1099 steps of smaller fragments without spin. Its barriers differed from our DFT code's by a mean 0.004 eV (0.6% of their mean size), and by at most 0.03."], "outcome": "On the lowest proposed path DFT found no saddle, and its start relaxed straight to the products. The top is no stationary point: DFT relaxed it with its reacting coordinates held where PET-MAD's path was highest, and with springs on any other bond within the adsorbate that was about to part.", "reaction_energy_eV": {"rev-vdW-DF2": -1.62, "r²SCAN+rVV10": -1.67, "optB88-vdW": -1.53, "RPBE": -1.34, "range": "0.33 eV, 21% of their mean size (0.14 eV without RPBE)", "signs": "agree"}, "in_rev-vdW-DF2": {"apart": {"SiFI3*": "I to 1 Rh; I to 1 Si", "SiFI2*": "Si to 1 Rh; I to 1 Si (×2)", "I*": "I to 2 Rh and 1 Si"}, "along_the_path": {"top": {"eV_against_the_top_on_the_structures_mesh": 0.0, "parting_Si2–I4_Å": 2.64, "bonded": "I to 2 Rh; I to 1 Si"}, "after": {"eV_against_the_top_on_the_structures_mesh": -0.32, "parting_Si2–I4_Å": 3.46, "bonded": "I to 1 Si (×2); I to 2 Rh and 1 Si"}}, "at_the_top": {"bonds_to_the_slab_Å": {"I4–Rh(s)": [2.79, 3.01], "I5–Si(s)": [2.84]}, "own_bonds_Å": {"F1–Si2": 1.61, "Si2–I3": 2.54, "Si2–I4": 2.64, "Si2–I5": 2.6}, "bader_charge_e": -0.1, "bader_charges_e": {"F1": -0.85, "Si2": 1.51, "I3": -0.34, "I4": -0.12, "I5": -0.3}, "work_function_eV": {"clean": 4.84, "with_it": 4.71}, "d_band_centre_of_the_bonded_atoms_when_clean_eV": -2.06, "largest_move_of_a_slab_atom_Å": 0.11, "wavenumbers_cm-1": "19i 21 29 30 41 59 69 76 81 95 125 151 316 330 819", "structure_Å": "F1 0.00 0.00 5.15; Si2 0.26 0.02 3.56; I3 2.38 1.36 3.15; I4 -1.53 1.03 1.91; I5 0.79 -2.43 2.87; Rh(s) -2.30 2.21 -0.74; Rh(s) -0.23 0.25 -0.43; Si(s) 0.48 -1.97 0.09"}}, "notes": ["SiFI3* is taken as it lands from the gas, with no full bond from its Si to the slab. A form with one may be much lower, and may be the one in which it lands on another face.", "Another path has a saddle in rev-vdW-DF2, at +0.12 eV from this top.", "In RPBE the reactant lies above the free molecule at this structure, so that method's rates here mean little.", "In rev-vdW-DF2, optB88-vdW the top lies below the reactants or the products, so the barrier is only the rise to the higher of those."], "run_times": ["a search for a fragment's poses with the learned potential PET-MAD (101 atoms): 549 s on 16 vCPUs (Intel Xeon).", "a search for a step's saddles with the learned potential PET-MAD (101 atoms): 1,404 s on 16 vCPUs (AMD EPYC).", "rev-vdW-DF2 search for a saddle and its ends in our DFT code, with the learned potential PET-MAD choosing the steps (101 atoms): 2,394 s on 16 vCPUs (Intel Xeon).", "rev-vdW-DF2 relaxation of a slab in our DFT code (96 atoms): 34 s on 16 vCPUs (AMD EPYC).", "rev-vdW-DF2 single point on a slab in our DFT code, with a search for lower electronic states, 3 runs (96 to 101 atoms): 30 to 323 s each on 16 vCPUs (AMD EPYC).", "r²SCAN+rVV10 single point on a slab in our DFT code, with a search for lower electronic states, 2 runs (96 to 101 atoms): 138 to 247 s each on 16 vCPUs (AMD EPYC).", "optB88-vdW single point on a slab in our DFT code, with a search for lower electronic states, 2 runs (96 to 101 atoms): 26 to 84 s each on 16 vCPUs (AMD EPYC).", "RPBE single point on a slab in our DFT code, with a search for lower electronic states, 2 runs (96 to 101 atoms): 19 to 52 s each on 16 vCPUs (AMD EPYC).", "searches for saddles and their ends with a learned potential, and not DFT (101 atoms): 20 s on one shared H100.", "rev-vdW-DF2 force constants of an adsorbate by finite differences in our DFT code (101 atoms): 1,708 s on 16 vCPUs (Intel Xeon)."]}